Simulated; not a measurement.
{"formula": "Sr3B6O11F2", "space_group": "P2_1", "property": "dielectric response", "method": {"name": "r²SCAN perturbation theory, at 0 K", "program": "dft", "known_error": "In our tests against measurements, in r²SCAN, electronic permittivities of main-group and closed-shell compounds were typically 4% too high (65 crystals), and static ones under 20 were 4% off (85, mostly measured at room temperature)."}, "notes": ["The indices and the reflectance, at normal incidence, hold well below the gap and above the vibrations, and the polarisability is by Clausius and Mossotti's relation. A single permittivity is a mean over directions, and the single index and the reflectance follow from the mean electronic permittivity. The principal indices are listed lowest first, and the birefringence is their spread.", "Tensors have x along a and y in the plane of a and b, and a Born tensor is that of the atom at its site's listed position, with a row for each direction of the field. An element's sites are numbered in the structure's order.", "The listed frequencies are harmonic, at Γ and transverse, with each degenerate set given once. Stability away from Γ wasn't calculated.", "The static permittivity is for a cell that keeps its shape, so it leaves out any part from a piezoelectric strain.", "The remaining notes are on the crystal's structure and ground state.", "The gap in r²SCAN is typically 20 to 30% too narrow, by our tests."], "structure": {"cell": {"a": 6.386, "b": 8.251, "c": 9.391, "beta": 101.55}, "sites": [["Sr", "2a", 0.0192, 0, 0.2369], ["Sr", "2a", 0.4354, 0.6391, 0.4683], ["Sr", "2a", 0.4536, 0.1555, 0.9474], ["B", "2a", 0.0094, 0.3154, 0.4439], ["B", "2a", 0.0698, 0.6382, 0.1436], ["B", "2a", 0.1044, 0.8607, 0.9369], ["B", "2a", 0.1078, 0.0988, 0.6272], ["B", "2a", 0.27, 0.3782, 0.2101], ["B", "2a", 0.3289, 0.8543, 0.7334], ["O", "2a", 0.0135, 0.1935, 0.7277], ["O", "2a", 0.0518, 0.4772, 0.4487], ["O", "2a", 0.0779, 0.0367, 0.9571], ["O", "2a", 0.0881, 0.292, 0.1628], ["O", "2a", 0.136, 0.7843, 0.079], ["O", "2a", 0.1622, 0.2111, 0.5148], ["O", "2a", 0.1809, 0.7518, 0.6281], ["O", "2a", 0.2726, 0.5435, 0.2003], ["O", "2a", 0.2959, 0.8265, 0.8785], ["O", "2a", 0.3075, 0.0237, 0.692], ["O", "2a", 0.4518, 0.295, 0.2727], ["F", "2a", 0.3357, 0.4404, 0.9021], ["F", "2a", 0.3722, 0.9209, 0.3884]], "relaxed_in": "r²SCAN", "starting_structure": "a measured one from the Crystallography Open Database"}, "values": {"static_permittivity": 7.98, "electronic_permittivity": 2.64, "ionic_permittivity": 5.34, "refractive_index": 1.63, "principal_refractive_indices": [1.597, 1.639, 1.639], "birefringence": 0.042, "reflectance_below_the_gap": 0.057, "electronic_polarisability_Å3_per_formula_unit": 20.5, "static_permittivity_tensor": [[8.11, 0, 0.24], [0, 7.3, 0], [0.24, 0, 8.53]], "electronic_permittivity_tensor": [[2.64, 0, 0.06], [0, 2.69, 0], [0.06, 0, 2.59]], "born_charges_e": [{"site": "Sr1", "mean": 2.52, "tensor": [[2.12, -0.05, 0.05], [-0.07, 2.82, 0.06], [0.08, 0.08, 2.6]]}, {"site": "Sr2", "mean": 2.53, "tensor": [[2.71, -0.21, 0.04], [-0.16, 2.45, 0.24], [0.05, 0.2, 2.42]]}, {"site": "Sr3", "mean": 2.5, "tensor": [[2.68, 0.05, 0.24], [0.04, 2.55, 0.32], [0.21, 0.34, 2.27]]}, {"site": "B1", "mean": 2.11, "tensor": [[1.9, 0.04, 0.67], [-0.13, 2.79, -0.37], [0.82, -0.34, 1.63]]}, {"site": "B2", "mean": 2.45, "tensor": [[2.23, 0, -0.01], [0.07, 2.67, -0.11], [-0.18, -0.15, 2.46]]}, {"site": "B3", "mean": 2.45, "tensor": [[2.48, 0, -0.05], [-0.1, 2.36, -0.4], [-0.06, -0.19, 2.49]]}, {"site": "B4", "mean": 2.43, "tensor": [[2.21, -0.32, -0.04], [0.05, 2.59, -0.11], [-0.15, -0.16, 2.49]]}, {"site": "B5", "mean": 2.06, "tensor": [[2.62, -0.09, 0.79], [0.13, 2.4, -0.06], [0.73, -0.1, 1.14]]}, {"site": "B6", "mean": 2.42, "tensor": [[2.67, -0.07, 0.02], [0.12, 2.13, -0.07], [0.17, -0.05, 2.47]]}, {"site": "O1", "mean": -1.81, "tensor": [[-1.58, 0.18, 0.59], [0.1, -1.69, -0.09], [0.61, -0.13, -2.16]]}, {"site": "O2", "mean": -1.64, "tensor": [[-1.29, 0.01, -0.17], [0.1, -2.41, 0.26], [-0.16, 0.23, -1.23]]}, {"site": "O3", "mean": -1.74, "tensor": [[-1.5, 0.26, -0.18], [0.26, -2.18, 0.24], [-0.13, 0.24, -1.53]]}, {"site": "O4", "mean": -1.67, "tensor": [[-2.1, -0.21, -0.53], [-0.28, -1.54, -0.01], [-0.6, 0.03, -1.37]]}, {"site": "O5", "mean": -1.82, "tensor": [[-1.3, -0.11, 0.26], [-0.13, -2.09, 0.7], [0.33, 0.69, -2.06]]}, {"site": "O6", "mean": -1.72, "tensor": [[-1.51, 0.29, -0.14], [0.28, -1.95, 0.78], [-0.17, 0.82, -1.7]]}, {"site": "O7", "mean": -1.65, "tensor": [[-1.89, 0.01, -0.48], [-0.04, -1.45, -0.24], [-0.59, -0.23, -1.61]]}, {"site": "O8", "mean": -1.66, "tensor": [[-1.67, 0.32, -0.26], [0.24, -2.1, 0.25], [-0.21, 0.2, -1.2]]}, {"site": "O9", "mean": -1.81, "tensor": [[-2.07, 0.12, 0.47], [0.09, -1.32, 0.26], [0.44, 0.21, -2.04]]}, {"site": "O10", "mean": -1.73, "tensor": [[-1.77, 0.3, -0.25], [0.25, -1.93, 0.33], [-0.25, 0.34, -1.51]]}, {"site": "O11", "mean": -1.68, "tensor": [[-2.53, 0.14, -0.5], [0.13, -1.25, 0.23], [-0.4, 0.24, -1.28]]}, {"site": "F1", "mean": -1.26, "tensor": [[-1.25, 0.06, -0.28], [0.03, -1.41, -0.05], [-0.28, -0.04, -1.12]]}, {"site": "F2", "mean": -1.26, "tensor": [[-1.16, 0.01, -0.24], [-0.03, -1.46, -0.05], [-0.26, -0.02, -1.16]]}], "infrared_active_frequencies_cm-1": [58, 84, 95, 97, 103, 105, 105, 108, 114, 115, 122, 122, 124, 131, 136, 138, 141, 146, 149, 154, 167, 169, 177, 181, 187, 190, 193, 214, 219, 220, 231, 240, 241, 242, 248, 251, 260, 263, 270, 276, 283, 285, 289, 292, 302, 305, 315, 320, 330, 340, 347, 360, 379, 392, 397, 406, 425, 454, 469, 473, 475, 479, 490, 499, 506, 515, 524, 539, 563, 584, 599, 606, 624, 629, 640, 642, 651, 666, 674, 682, 700, 705, 709, 724, 727, 734, 738, 760, 783, 787, 801, 808, 840, 854, 871, 883, 892, 893, 905, 905, 910, 932, 937, 953, 953, 972, 992, 1027, 1030, 1034, 1056, 1067, 1071, 1076, 1083, 1100, 1107, 1136, 1136, 1142, 1156, 1336, 1338, 1356, 1377, 1384, 1396, 1396, 1446], "permittivity_that_each_adds": [0.0, 0.0, 0.09, 0.0, 0.28, 0.17, 0.25, 0.0, 0.01, 0.09, 0.33, 0.09, 0.0, 0.05, 0.0, 0.6, 0.14, 0.71, 0.01, 0.07, 0.09, 0.0, 0.05, 0.15, 0.01, 0.18, 0.0, 0.05, 0.07, 0.03, 0.01, 0.08, 0.14, 0.01, 0.0, 0.09, 0.17, 0.02, 0.0, 0.03, 0.0, 0.03, 0.05, 0.0, 0.01, 0.01, 0.0, 0.0, 0.0, 0.0, 0.0, 0.0, 0.0, 0.0, 0.0, 0.0, 0.0, 0.0, 0.0, 0.0, 0.0, 0.0, 0.0, 0.0, 0.0, 0.0, 0.0, 0.0, 0.01, 0.01, 0.0, 0.0, 0.0, 0.0, 0.01, 0.0, 0.0, 0.0, 0.0, 0.0, 0.03, 0.01, 0.05, 0.01, 0.01, 0.01, 0.0, 0.0, 0.03, 0.01, 0.01, 0.02, 0.02, 0.03, 0.04, 0.0, 0.02, 0.09, 0.04, 0.07, 0.03, 0.15, 0.02, 0.09, 0.06, 0.0, 0.01, 0.01, 0.02, 0.03, 0.0, 0.0, 0.0, 0.02, 0.01, 0.01, 0.02, 0.0, 0.01, 0.0, 0.0, 0.0, 0.04, 0.02, 0.0, 0.03, 0.02, 0.01, 0.0], "other_optical_frequencies_cm-1": [], "highest_polar_longitudinal_frequency_cm-1": 1446}, "ground_state": {"method": "r²SCAN", "program": "dft", "energy_above_hull_meV_per_atom": 0, "magnetic_order": "none"}, "notes_on_the_results": {"notes": ["Of the 5.34 that the ions add to the mean permittivity, 0.71 comes from the vibration at 146 cm⁻¹ (kinetic energy 50% Sr, 23% O and 21% F) and 0.60 from that at 138 cm⁻¹ (46% F, 40% Sr and 12% O). The lowest vibration that adds 0.1 or more is at 103 cm⁻¹ (70% Sr and 16% O), and adds 0.28. The polar vibrations' mean frequency, weighted by what each adds and taken over inverse squares, is 159 cm⁻¹.", "The lowest optical vibration's kinetic energy is 82% Sr and 10% F, and the highest one's 70% B and 30% O."]}, "run_times": {"this_property": ["r²SCAN DFPT Γ-point phonons, permittivity and Born charges with their ground state (44 atoms, 24 k-points, further k-points of its own for the field's response): 3.6 min on 16 vCPUs (AMD EPYC)."]}}